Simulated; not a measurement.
{"title": "The residual resistivity of Ti (hcp) with Al on sites of Ti, 12.0 for each 100 of all its sites", "composition, at.%": {"Ti": 88.0, "Al": 12.0}, "the perfect crystal": "Ti (hcp), P6_3/mmc (194)", "series": ["The residual resistivity of Ti (hcp) with Al on sites of Ti", "The residual resistivity of Ti (hcp) with defects, about 12 for each 100 of all the crystal's sites", "The residual resistivity of metals with Al on sites of the host, about 12 for each 100 of all the crystal's sites"], "method": "The Kubo–Greenwood formula, summed by our own script on the levels and velocities of plane-wave PAW DFT in VASP 6.6.1, in r²SCAN, PBEsol and LDA, all on structures that PBEsol relaxed at 400 eV on 2×2×2 k-points. Each method has one self-consistent run on each cell, on 8 other inequivalent k-points, at 400 eV, with a Gaussian smearing of 0.1 eV and the PBE PAW datasets Al and Ti_pv. The runs have no spin, and no moments were tried. A periodic cell conducts perfectly by itself, so each one's conductivity, as a mean over directions, was summed with an added scattering rate η of 0.1 to 0.5 eV (a Lorentzian's half width), and fitted to 1/(ρ + aη) + cη. The result is the cells' mean ρ, and the extrapolation is our own. The atoms are at rest, so it leaves out phonons, as well as grain boundaries, surfaces, spin–orbit coupling and localisation beyond the cell.", "structures found by": "Three supercells of different shapes each had 192 Ti sites. In each, 23 random Ti atoms were replaced by Al. Each cell was shaken and relaxed on the learned potential PET-MAD, and PBEsol then relaxed its atoms and its cell. The disorder is frozen in, and wasn't annealed. We didn't calculate whether the crystal would hold so much, or would hold it in this form, so a real film may instead have other defects, clusters or a second phase.", "our tests": "We compared about 680 of our results with about 3 defects for each 100 sites, in PBEsol, with the dilute limit by another method and program, which they needn't match exactly. In hosts with ample carriers, about 530 defects with no spin gave a median of 0.99 times that limit, with four fifths between 0.78 and 1.22 times, and all between 0.3 and 2.5. Another 70 weak scatterers, whose limit is under 5 µΩ·cm, gave 0.8 to 2.3 times, and 34 that were run with spin 0.2 to 1.9. In semimetals and other hosts with few carriers, 46 gave 0.1 to 3.3 times. That leaves out the cases that we call unresolved and ten whose guests lay in another place, and no larger amount was compared. The functionals share these errors, so their spread is no bound on them.", "lab check": "This method narrowly passed its lab check on crystals. r²SCAN (or PBEsol, for three with moments) was off by a factor of 1.32 on average, where our limit for passing is 1.35, against the measured residual resistivities of 21 crystals with 2 to 26% of vacancies or solutes. It gave 0.6 to 1.3 times the measured value, but 3.5 times for one nitride whose perfect crystal is unstable. It put in the right order all ten pairs that differ only in amount, and whose measured values differ by over 20%. None had interstitials or exchanged atoms, and none was of NiAl, TiN, Ru, Mo, Rh or Ir.", "results": {"r²SCAN": {"the residual resistivity, in µΩ·cm": 140, "the same from each cell alone, µΩ·cm": [139, 141, 139], "the same from η of 0.2 to 0.6 eV, µΩ·cm": 147, "the same for the perfect crystal, which should give zero, µΩ·cm": 4.4, "states at the Fermi level, per eV and atom": 0.83, "the perfect crystal's states there": 0.77}, "PBEsol": {"the residual resistivity, in µΩ·cm": 136, "the same from each cell alone, µΩ·cm": [135, 138, 136], "the same from η of 0.2 to 0.6 eV, µΩ·cm": 141, "the same for the perfect crystal, which should give zero, µΩ·cm": 6.5, "states at the Fermi level, per eV and atom": 0.96, "the perfect crystal's states there": 0.94}, "LDA": {"the residual resistivity, in µΩ·cm": 135, "the same from each cell alone, µΩ·cm": [133, 137, 136], "the same from η of 0.2 to 0.6 eV, µΩ·cm": 140, "the same for the perfect crystal, which should give zero, µΩ·cm": 6.9, "states at the Fermi level, per eV and atom": 0.98, "the perfect crystal's states there": 0.99}}, "the methods' range, as % of their mean": 4, "the resistivity over the number of defects for each 100 of all the sites, µΩ·cm": {"r²SCAN": 12, "PBEsol": 11, "LDA": 11}, "each element's rough share of the states at the Fermi level within the atoms' spheres, in r²SCAN, %": {"Ti": 100, "Al": 0}, "the relaxed cells, in PBEsol": {"density, g/cm³": 4.56, "the perfect crystal's density, g/cm³": 4.75, "swelling over the perfect crystal with as many sites, % by volume (unsure by 0.5 points or more)": -1.2, "the largest principal strain of any cell against the perfect crystal, at equal volumes, % (unsure by up to 2 points)": 0.4, "rms move of the atoms from their sites, Å": 0.07, "shortest and typical distance from an atom of the first element to the nearest of the second, Å": {"Al–Al": [2.77, 2.83], "Al–Ti": [2.76, 2.79], "Ti–Ti": [2.73, 2.8]}}, "the first cell": {"vectors, Å": [[11.574, -0.032, 9.225], [-5.723, -9.953, 9.18], [5.777, -9.981, -9.177]], "atoms, Å": [["Al", 0.03, -13.25, 1.12], ["Al", 4.41, -15.83, 5.76], ["Al", 5.78, -13.31, 5.75], ["Al", 4.4, -10.77, 1.19], ["Al", 4.34, -10.8, 5.74], ["Al", 4.36, -9.13, 3.46], ["Al", 2.92, -8.29, 10.37], ["Al", 8.7, -18.31, 5.78], ["Al", 7.29, -9.18, -1.15], ["Al", 5.78, -6.7, 3.48], ["Al", 5.78, -6.66, 8.07], ["Al", 10.12, -15.76, 5.79], ["Al", 8.72, -13.31, 1.17], ["Al", 7.27, -9.14, -5.69], ["Al", 11.62, -11.7, 3.47], ["Al", 11.6, -11.67, 8.07], ["Al", 8.73, -8.35, -3.43], ["Al", 7.22, -4.2, 3.49], ["Al", 11.62, -13.33, 1.21], ["Al", 11.61, -11.69, -1.08], ["Al", 7.25, -0.86, 5.77], ["Al", 13.02, -9.21, -1.13], ["Al", 1.46, -4.17, -1.15], ["Ti", 1.48, -15.68, 1.14], ["Ti", 2.87, -16.58, 3.48], ["Ti", 1.45, -14.02, 3.42], ["Ti", 0.05, -13.26, 5.71], ["Ti", 1.48, -14.12, 8.09], ["Ti", -1.46, -10.78, 5.74], ["Ti", 0.01, -11.62, 8.03], ["Ti", -2.93, -8.25, 5.75], ["Ti", -1.47, -9.09, 8.04], ["Ti", 2.91, -18.2, 1.2], ["Ti", 4.36, -19.18, 3.39], ["Ti", 5.85, -16.7, 8.08], ["Ti", 2.99, -13.22, 1.19], ["Ti", 4.36, -14.19, 3.48], ["Ti", 2.98, -13.28, 5.73], ["Ti", 4.36, -14.21, 8.06], ["Ti", 1.48, -10.84, 1.11], ["Ti", 2.87, -11.5, 3.46], ["Ti", 1.44, -10.79, 5.77], ["Ti", 2.89, -11.65, 8.04], ["Ti", 1.53, -10.76, 10.38], ["Ti", 2.94, -11.7, 12.63], ["Ti", 0.0, -8.31, 1.16], ["Ti", 1.39, -9.15, 3.45], ["Ti", -0.03, -8.31, 5.76], ["Ti", 1.43, -9.13, 8.1], ["Ti", 0.07, -8.25, 10.33], ["Ti", 1.5, -9.13, 12.68], ["Ti", -1.41, -5.8, 5.73], ["Ti", 0.01, -6.6, 8.02], ["Ti", 4.36, -15.76, 1.17], ["Ti", 5.76, -16.63, 3.4], ["Ti", 3.01, -13.31, -3.41], ["Ti", 4.41, -14.11, -1.14], ["Ti", 7.2, -15.77, 5.74], ["Ti", 8.69, -16.63, 8.06], ["Ti", 5.81, -13.24, 1.2], ["Ti", 7.25, -14.04, 3.42], ["Ti", 7.23, -14.1, 8.1], ["Ti", 5.78, -13.29, 10.35], ["Ti", 7.26, -14.13, 12.69], ["Ti", 4.34, -10.81, -3.4], ["Ti", 5.8, -11.58, -1.16], ["Ti", 5.78, -11.56, 3.5], ["Ti", 5.75, -11.65, 8.03], ["Ti", 4.34, -10.78, 10.29], ["Ti", 5.76, -11.65, 12.65], ["Ti", 2.94, -8.34, -3.48], ["Ti", 4.4, -9.11, -1.11], ["Ti", 2.87, -8.38, 1.13], ["Ti", 2.81, -8.37, 5.78], ["Ti", 4.32, -9.16, 7.99], ["Ti", 4.33, -9.18, 12.61], ["Ti", 10.17, -19.19, 8.13], ["Ti", 1.48, -5.83, 1.14], ["Ti", 2.96, -6.69, 3.45], ["Ti", 1.49, -5.84, 5.74], ["Ti", 2.91, -6.7, 8.06], ["Ti", 7.28, -15.79, 1.17], ["Ti", 8.71, -16.69, 3.5], ["Ti", 0.11, -3.34, 1.15], ["Ti", 1.53, -4.18, 3.43], ["Ti", 5.88, -13.32, -3.43], ["Ti", 7.31, -14.12, -1.11], ["Ti", 10.17, -15.78, 10.33], ["Ti", 0.07, -16.59, 3.44], ["Ti", 8.58, -13.33, 5.77], ["Ti", 10.14, -14.1, 8.07], ["Ti", 8.68, -13.28, 10.4], ["Ti", -1.43, -14.06, 3.43], ["Ti", 7.31, -10.86, 1.15], ["Ti", 8.69, -11.63, 3.5], ["Ti", 7.28, -10.81, 5.8], ["Ti", 8.7, -11.63, 8.08], ["Ti", 7.21, -10.81, 10.38], ["Ti", 8.64, -11.61, 12.69], ["Ti", 7.22, -10.77, 14.95], ["Ti", -2.9, -11.63, 8.04], ["Ti", 5.92, -8.27, -3.42], ["Ti", 5.92, -8.37, 1.18], ["Ti", 7.34, -9.15, 3.43], ["Ti", 5.85, -8.36, 5.79], ["Ti", 7.26, -9.11, 8.11], ["Ti", 5.76, -8.25, 10.39], ["Ti", 7.18, -9.1, 12.69], ["Ti", 5.7, -8.25, 14.98], ["Ti", -4.33, -9.09, 8.06], ["Ti", 4.39, -5.84, -3.47], ["Ti", 5.83, -6.66, -1.09], ["Ti", 4.38, -5.9, 1.12], ["Ti", 4.36, -5.89, 5.81], ["Ti", 4.36, -5.82, 10.41], ["Ti", 5.84, -6.57, 12.67], ["Ti", 11.58, -16.61, 8.1], ["Ti", -2.86, -13.28, 5.74], ["Ti", 4.31, -4.18, -1.17], ["Ti", 2.94, -3.37, 1.13], ["Ti", 4.43, -4.24, 3.45], ["Ti", 2.96, -3.38, 5.74], ["Ti", 4.39, -4.16, 8.06], ["Ti", 10.08, -14.11, 3.51], ["Ti", 1.49, -0.76, 1.18], ["Ti", 2.97, -1.71, 3.41], ["Ti", 7.38, -10.81, -3.44], ["Ti", 8.73, -11.69, -1.15], ["Ti", 0.08, -18.26, 1.19], ["Ti", 11.62, -13.32, 5.78], ["Ti", 1.53, -14.0, -1.13], ["Ti", 10.18, -10.91, 1.22], ["Ti", 10.21, -10.91, 5.78], ["Ti", 10.13, -10.86, 10.37], ["Ti", -0.03, -11.59, 3.4], ["Ti", 10.15, -9.27, -1.14], ["Ti", 8.78, -8.43, 1.1], ["Ti", 10.23, -9.2, 3.48], ["Ti", 8.76, -8.41, 5.77], ["Ti", 10.19, -9.18, 8.07], ["Ti", 8.7, -8.35, 10.4], ["Ti", -1.49, -9.1, 3.46], ["Ti", 1.54, -15.7, 5.76], ["Ti", 8.63, -6.71, -1.12], ["Ti", 7.27, -5.84, 1.22], ["Ti", 8.68, -6.73, 3.46], ["Ti", 7.19, -5.89, 5.77], ["Ti", 8.66, -6.7, 8.07], ["Ti", 7.22, -5.83, 10.36], ["Ti", 8.69, -6.62, 12.68], ["Ti", 12.99, -15.75, 5.8], ["Ti", 2.9, -16.56, -1.15], ["Ti", 5.82, -3.33, 1.15], ["Ti", 5.86, -3.32, 5.83], ["Ti", 7.26, -4.17, 8.06], ["Ti", 13.12, -14.09, 3.47], ["Ti", -1.34, -10.8, 10.28], ["Ti", 5.84, -1.69, 3.47], ["Ti", 10.19, -10.87, -3.44], ["Ti", 13.01, -10.9, 5.77], ["Ti", 2.95, -11.57, -1.13], ["Ti", 11.63, -8.34, 1.2], ["Ti", 13.04, -9.23, 3.43], ["Ti", 11.65, -8.31, 5.78], ["Ti", 1.43, -9.14, -1.18], ["Ti", 10.16, -5.9, 1.13], ["Ti", 11.59, -6.69, 3.49], ["Ti", 10.13, -5.9, 5.78], ["Ti", 11.57, -6.65, 8.09], ["Ti", 10.12, -5.87, 10.41], ["Ti", 0.04, -6.64, 3.45], ["Ti", 2.94, -13.33, 10.36], ["Ti", 10.07, -4.27, 3.47], ["Ti", 8.69, -3.42, 5.77], ["Ti", 10.17, -4.23, 8.08], ["Ti", 8.79, -3.37, 10.38], ["Ti", -1.33, -4.12, 3.45], ["Ti", 8.72, -1.74, 8.06], ["Ti", 13.08, -10.93, 1.15], ["Ti", 14.53, -11.66, 3.53], ["Ti", 5.83, -18.26, 5.76], ["Ti", 14.47, -8.39, 1.13], ["Ti", 4.42, -9.15, -5.7], ["Ti", 7.29, -15.77, 10.37], ["Ti", 14.46, -6.69, 3.47], ["Ti", 13.05, -5.82, 5.79], ["Ti", 2.89, -6.64, -1.17], ["Ti", 11.57, -3.38, 5.78], ["Ti", 4.37, -10.81, 14.95], ["Ti", 11.59, -1.72, 8.08], ["Ti", 15.96, -10.89, 1.24], ["Ti", 5.86, -11.62, -5.7]]}, "run_times": ["relaxations with the learned potential PET-MAD, and not DFT, 4 runs (192 atoms): 18 to 35 s each on 4 vCPUs (AMD EPYC, Intel Xeon).", "PBEsol relaxation, in VASP, 8 runs (192 atoms): 753 to 4,559 s each on 32 vCPUs (AMD EPYC, Intel Xeon).", "r²SCAN single point with optical matrix elements, in VASP, 6 runs (192 atoms): 3,653 to 5,541 s each on 32 vCPUs (AMD EPYC, Intel Xeon).", "PBEsol single point with optical matrix elements, in VASP, 6 runs (192 atoms): 2,139 to 3,657 s each on 32 vCPUs (AMD EPYC, Intel Xeon).", "LDA single point with optical matrix elements, in VASP, 6 runs (192 atoms): 2,034 to 3,875 s each on 32 vCPUs (AMD EPYC, Intel Xeon)."]}